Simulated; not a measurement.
{"material": "amorphous SiO₂/largely crystalline HfO₂ with an oxide layer of 75% Sc and 25% Bi", "family": "dipole layers between amorphous silica and largely crystalline hafnia", "design": {"dopant": "Bi", "codopant": "Sc", "share": 75}, "added_cations_1e14_per_cm2": {"Bi": 1.81, "Sc": 5.44}, "method": "Learned potentials made this structure. NEP89 quenched the two films, and PET-MAD relaxed them, and then, with every mass set to 25 u, melted the middle of the stack at 5000 K, held it at 3200 K for 4.5 ps, cooled it to 1400 K in 9 ps and then to 100 K, and relaxed it. r²SCAN at 500 eV (PAW, Γ point, dipole correction) then relaxed it for up to 12 steps, towards 0.12 eV/Å. Atoms tagged 0 stayed where the potentials put them, and those tagged 2 moved as one body. The undoped stacks' and crystalline oxides' values were calculated beforehand in the DFT code, with the same PAW files. A threshold shift is the vacuum step of a blank, which is the same stack with a layer of HfO₂, less this stack's.", "check_against_measurements": "This method missed its check: for six elements, differences between mean shifts were 0.32 V off, where 0.25 was allowed and predicting no change gives 0.44. That supports a large change's direction, and not its size. The other quantities are unchecked. No measured shift was compared for Bi. Measured with Sc alone, in other stacks: −0.05 V for a whole film of its oxide, with fixed charge taken out (Adachi et al., ECS Transactions 11(4), 157, 2007).", "limits": "There is no silicon channel, gate metal or fixed charge, and the layer was put at the interface by hand. The potentials have no explicit long-range electrostatics. PET-MAD's energies favour large dipoles more than r²SCAN's do, so it probably exaggerates differences between layers. The slab's free faces can set its gap. The melt's height is fixed by an assumed volume for each oxide, which the added thickness mostly repeats.", "note": "This is one small glass. Its step scatters from glass to glass by 0.6 to 1.2 V, depending on the layer, so only the mean of many is a prediction. A state's shares are as the DFT code divides it among the atoms, and another division would give other shares.", "zero_of_the_shifts": "The blank only adds HfO₂ to HfO₂, which should shift nothing, yet its vacuum step lies 0.26 ± 0.05 V from that of the stack with no layer, for an unknown cause. So the zero of these shifts is unsure by about that much, and those from the blank were mostly more negative than the measured ones.", "threshold_shift_of_all_cells_V": {"mean": -0.292, "standard_error": 0.066, "cells": 126, "mean_from_the_stack_with_no_layer": -0.022}, "r2SCAN": {"vacuum_step_hafnia_less_silica_eV": -1.888, "slab_gap_eV": 3.868, "highest_filled_state_shares": {"O": 0.95, "Si": 0.0, "Hf": 0.04, "Sc": 0.01, "Bi": 0.0}, "lowest_empty_state_shares": {"O": 0.41, "Si": 0.0, "Hf": 0.58, "Sc": 0.01, "Bi": 0.0}, "threshold_shift_V": 0.27, "largest_force_left_eV_per_angstrom": 0.119, "dopants": {"Bi": {"effective_coordination_number": 3.59, "oxygen_bond_angstrom": 2.173, "share_of_its_oxygens_on_Si": 0.56, "share_of_its_oxygens_on_Hf": 0.44}, "Sc": {"effective_coordination_number": 4.58, "oxygen_bond_angstrom": 2.039, "share_of_its_oxygens_on_Si": 0.5, "share_of_its_oxygens_on_Hf": 0.5}}, "Si_O_Si_bridges": 42, "oxygens_on_one_Si": 12, "O_O_bonds": 0}, "structure_from_the_learned_potentials": {"cell_angstrom": [10.5, 10.5, 29.0], "elements": "O O O O Si O Si O O O O O Si O O Si Si Si O Si Si O O O Si O Si O O Si O O O Si O O O O O Si Si O O Si O O O O O Si Si O O O O O O Si Si O Si O O O Si Si O O Si O O Si O O Hf Hf O O O O O O O O O Hf Hf O Hf O Hf Hf Hf Hf O O Hf O Hf O O O O O O O O Hf Hf O Hf Hf Hf O O O Hf O O O O O O Hf O Hf O O O O O O Hf Hf O O O Hf O O O O Hf Hf O O O Sc Bi O O O Sc O O O O Sc Sc O Sc Bi Sc O", "tags": "10110000110111101011100100001110110111110001000101110100000011100101001011211212112221121211122221221211121222221122222121121111121221211112221211111111111111111111", "positions_angstrom": [[3.286, 8.033, 10.376], [8.443, 6.073, 7.846], [6.017, 5.027, 12.625], [5.863, 10.387, 12.129], [9.724, 2.888, 8.328], [2.887, 0.908, 8.032], [4.263, 3.494, 7.0], [10.034, 6.24, 5.837], [0.868, 9.096, 10.11], [2.457, 1.804, 12.672], [4.219, 4.968, 6.333], [9.55, 6.58, 10.34], [3.391, 1.844, 9.273], [5.333, 6.361, 10.327], [9.428, 5.675, 12.872], [7.697, 0.242, 5.858], [1.417, 2.519, 11.585], [8.454, 5.959, 6.213], [8.598, 0.309, 11.736], [2.018, 5.499, 11.782], [5.748, 4.963, 14.279], [3.634, 6.554, 8.195], [2.22, 6.694, 6.031], [0.044, 1.756, 11.808], [1.938, 1.7, 6.946], [7.77, 4.581, 5.623], [6.352, 8.117, 6.117], [4.83, 7.526, 5.973], [7.556, 5.017, 10.225], [5.954, 0.527, 10.607], [6.898, 1.826, 10.577], [3.028, 2.708, 6.244], [8.909, 8.876, 9.056], [8.885, 5.504, 9.325], [8.655, 2.882, 7.14], [9.206, 2.028, 9.605], [1.317, 6.998, 11.732], [4.696, 3.727, 14.753], [2.138, 2.248, 10.179], [8.508, 1.818, 11.079], [7.491, 9.409, 8.501], [9.236, 10.458, 5.414], [0.541, 7.594, 7.931], [2.23, 0.273, 13.358], [6.641, 9.567, 5.385], [3.904, 3.24, 8.592], [10.012, 4.357, 8.962], [6.553, 9.802, 9.747], [6.643, 8.289, 7.7], [3.819, 6.606, 9.797], [6.534, 5.822, 11.252], [2.224, 9.552, 12.267], [7.672, 0.173, 7.492], [0.767, 3.63, 18.445], [0.144, 10.117, 7.699], [0.609, 8.67, 5.53], [5.844, 3.1, 6.829], [0.024, 8.908, 8.779], [0.727, 7.261, 6.331], [7.322, 1.73, 5.305], [9.133, 6.916, 11.908], [1.147, 4.118, 11.774], [2.926, 5.424, 10.44], [1.306, 0.767, 5.774], [0.179, 10.134, 6.068], [1.906, 8.425, 11.162], [0.671, 2.4, 7.747], [9.428, 8.366, 12.486], [3.73, 6.478, 6.597], [7.495, 7.1, 5.571], [4.485, 1.024, 10.133], [7.357, 3.101, 6.212], [6.156, 3.528, 17.399], [5.074, 1.628, 20.038], [7.451, 7.147, 23.267], [2.324, 3.647, 19.685], [9.744, 5.235, 16.474], [8.599, 1.898, 23.694], [0.49, 0.872, 17.559], [8.925, 3.649, 21.881], [8.57, 9.732, 17.322], [7.555, 2.153, 19.75], [3.349, 5.394, 23.692], [0.951, 3.645, 21.689], [0.912, 8.897, 23.647], [0.779, 0.342, 19.416], [0.141, 2.563, 16.614], [8.6, 8.896, 23.695], [5.899, 3.605, 19.403], [6.2, 3.65, 21.682], [3.915, 0.216, 19.004], [7.054, 10.292, 16.088], [1.446, 7.548, 19.682], [7.452, 3.648, 23.268], [3.355, 8.901, 23.691], [6.159, 8.899, 23.636], [4.791, 8.9, 22.161], [10.033, 5.309, 20.132], [10.043, 8.898, 22.172], [3.354, 1.898, 23.69], [1.727, 3.8, 16.063], [3.67, 3.648, 21.874], [9.744, 2.58, 14.816], [8.935, 3.066, 17.544], [0.892, 0.28, 14.216], [3.675, 7.148, 21.881], [4.715, 7.519, 17.861], [4.79, 1.9, 22.161], [7.454, 0.146, 23.268], [0.91, 1.899, 23.649], [10.042, 1.899, 22.173], [2.204, 3.646, 23.271], [6.897, 0.283, 19.746], [3.607, 0.935, 17.267], [8.924, 7.151, 21.876], [6.154, 5.398, 23.639], [2.204, 7.148, 23.272], [6.201, 7.146, 21.68], [0.953, 7.15, 21.688], [5.13, 5.476, 20.045], [3.674, 0.15, 21.874], [2.326, 9.328, 19.254], [6.161, 8.737, 15.478], [2.209, 0.147, 23.273], [4.979, 9.077, 20.041], [5.947, 7.294, 19.361], [7.579, 4.704, 19.171], [10.107, 1.808, 20.128], [8.131, 10.378, 14.355], [0.907, 5.402, 23.64], [2.344, 6.402, 16.171], [8.597, 5.4, 23.691], [4.788, 5.397, 22.163], [1.007, 5.503, 17.3], [6.158, 1.9, 23.635], [7.555, 8.802, 19.763], [2.158, 5.732, 19.215], [9.209, 3.568, 19.5], [7.475, 6.889, 17.939], [8.927, 0.148, 21.882], [0.953, 0.147, 21.692], [6.202, 0.147, 21.682], [8.903, 8.191, 18.404], [10.038, 5.401, 22.167], [3.885, 3.512, 18.566], [10.296, 8.956, 19.968], [8.37, 2.807, 12.404], [2.981, 4.982, 14.959], [4.202, 8.028, 15.926], [2.837, 5.454, 13.139], [2.386, 1.545, 19.739], [5.892, 1.345, 15.412], [7.803, 4.826, 17.069], [0.296, 7.323, 18.07], [7.212, 4.734, 14.954], [5.986, 0.143, 18.012], [7.411, 7.097, 11.823], [8.831, 4.106, 13.792], [7.709, 9.336, 12.669], [4.876, 6.173, 14.933], [9.69, 0.989, 13.527], [5.057, 1.541, 13.454], [4.648, 2.494, 16.644], [3.636, 0.188, 14.183]]}, "structure_after_r2SCAN": {"cell_angstrom": [10.5, 10.5, 29.0], "elements": "O O O O Si O Si O O O O O Si O O Si Si Si O Si Si O O O Si O Si O O Si O O O Si O O O O O Si Si O O Si O O O O O Si Si O O O O O O Si Si O Si O O O Si Si O O Si O O Si O O Hf Hf O O O O O O O O O Hf Hf O Hf O Hf Hf Hf Hf O O Hf O Hf O O O O O O O O Hf Hf O Hf Hf Hf O O O Hf O O O O O O Hf O Hf O O O O O O Hf Hf O O O Hf O O O O Hf Hf O O O Sc Bi O O O Sc O O O O Sc Sc O Sc Bi Sc O", "tags": "10110000110111101011100100001110110111110001000101110100000011100101001011211212112221121211122221221211121222221122222121121111121221211112221211111111111111111111", "positions_angstrom": [[3.309, 8.056, 10.379], [8.443, 6.073, 7.846], [6.163, 5.01, 12.518], [5.898, 10.356, 12.093], [9.724, 2.888, 8.328], [2.887, 0.908, 8.032], [4.263, 3.494, 7.0], [10.034, 6.24, 5.837], [0.887, 9.108, 10.102], [2.671, 1.847, 12.689], [4.219, 4.968, 6.333], [9.61, 6.622, 10.266], [3.393, 1.848, 9.266], [5.334, 6.372, 10.316], [9.529, 5.758, 12.775], [7.697, 0.242, 5.858], [1.582, 2.566, 11.65], [8.454, 5.959, 6.213], [8.609, 0.345, 11.635], [2.097, 5.57, 11.777], [6.02, 4.975, 14.161], [3.634, 6.554, 8.195], [2.22, 6.694, 6.031], [0.269, 1.729, 11.82], [1.938, 1.7, 6.946], [7.77, 4.581, 5.623], [6.352, 8.117, 6.117], [4.83, 7.526, 5.973], [7.592, 5.042, 10.165], [5.899, 0.472, 10.568], [6.792, 1.812, 10.498], [3.028, 2.708, 6.244], [8.908, 8.887, 9.064], [8.921, 5.523, 9.297], [8.655, 2.882, 7.14], [9.189, 2.014, 9.58], [1.346, 7.044, 11.753], [4.967, 3.753, 14.647], [2.213, 2.364, 10.2], [8.381, 1.814, 10.972], [7.491, 9.409, 8.501], [9.236, 10.458, 5.414], [0.541, 7.594, 7.931], [2.392, 0.31, 13.364], [6.641, 9.567, 5.385], [3.904, 3.24, 8.592], [10.012, 4.357, 8.962], [6.522, 9.768, 9.725], [6.643, 8.289, 7.7], [3.821, 6.625, 9.785], [6.592, 5.863, 11.176], [2.246, 9.606, 12.261], [7.672, 0.173, 7.492], [1.189, 3.623, 18.141], [0.144, 10.117, 7.699], [0.609, 8.67, 5.53], [5.844, 3.1, 6.829], [0.024, 8.908, 8.779], [0.727, 7.261, 6.331], [7.322, 1.73, 5.305], [9.199, 6.985, 11.821], [1.283, 4.152, 11.954], [2.874, 5.45, 10.365], [1.306, 0.767, 5.774], [0.179, 10.134, 6.068], [1.932, 8.465, 11.163], [0.671, 2.4, 7.747], [9.489, 8.438, 12.393], [3.73, 6.478, 6.597], [7.495, 7.1, 5.571], [4.424, 0.955, 10.131], [7.357, 3.101, 6.212], [6.573, 3.528, 17.193], [5.528, 1.674, 19.793], [7.938, 7.193, 23.014], [2.693, 3.681, 19.444], [10.053, 5.382, 16.254], [9.086, 1.943, 23.441], [0.864, 0.842, 17.34], [9.412, 3.694, 21.628], [8.87, 9.811, 17.113], [8.01, 2.169, 19.492], [3.836, 5.439, 23.439], [1.438, 3.69, 21.436], [1.399, 8.942, 23.394], [1.221, 0.368, 19.18], [0.52, 2.49, 16.314], [9.087, 8.941, 23.442], [6.332, 3.644, 19.177], [6.686, 3.695, 21.429], [4.336, 0.255, 18.794], [7.289, 10.305, 15.907], [1.88, 7.579, 19.412], [7.938, 3.693, 23.015], [3.842, 8.946, 23.438], [6.645, 8.944, 23.383], [5.278, 8.945, 21.908], [10.515, 5.319, 19.859], [10.529, 8.943, 21.919], [3.841, 1.943, 23.438], [1.997, 3.809, 15.758], [4.157, 3.693, 21.621], [9.951, 2.59, 14.61], [9.36, 3.102, 17.267], [1.095, 0.401, 14.287], [4.162, 7.194, 21.628], [5.11, 7.578, 17.637], [5.277, 1.945, 21.908], [7.941, 0.192, 23.015], [1.397, 1.944, 23.396], [10.529, 1.944, 21.92], [2.691, 3.692, 23.018], [7.337, 0.305, 19.485], [3.962, 0.982, 17.073], [9.41, 7.196, 21.623], [6.641, 5.444, 23.386], [2.691, 7.193, 23.019], [6.688, 7.192, 21.427], [1.44, 7.196, 21.435], [5.589, 5.529, 19.794], [4.161, 0.196, 21.622], [2.769, 9.354, 19.011], [6.396, 8.798, 15.142], [2.696, 0.193, 23.02], [5.45, 9.134, 19.807], [6.379, 7.343, 19.108], [8.018, 4.733, 18.924], [10.585, 1.862, 19.885], [8.356, 10.403, 14.225], [1.393, 5.447, 23.387], [2.677, 6.41, 15.997], [9.083, 5.446, 23.438], [5.275, 5.443, 21.91], [1.308, 5.522, 17.088], [6.645, 1.946, 23.382], [8.006, 8.836, 19.537], [2.56, 5.757, 18.964], [9.641, 3.583, 19.22], [7.882, 6.956, 17.702], [9.414, 0.193, 21.629], [1.44, 0.192, 21.439], [6.689, 0.192, 21.429], [9.315, 8.262, 18.142], [10.525, 5.446, 21.914], [4.294, 3.557, 18.363], [10.733, 9.0, 19.726], [8.421, 2.851, 12.225], [3.269, 5.008, 14.762], [4.468, 8.047, 15.722], [3.118, 5.643, 12.987], [2.819, 1.584, 19.512], [6.154, 1.368, 15.229], [8.19, 4.872, 16.834], [0.704, 7.384, 17.83], [7.495, 4.735, 14.782], [6.331, 0.165, 17.795], [7.471, 7.145, 11.734], [9.065, 4.089, 13.576], [7.75, 9.348, 12.632], [5.183, 6.2, 14.802], [9.881, 0.947, 13.391], [5.188, 1.556, 13.347], [4.991, 2.57, 16.495], [3.822, 0.155, 14.12]]}, "run_times": ["melt and quench of 2 cells with the learned potential PET-MAD, 64 runs (164 atoms): 3,296 to 5,388 s each on 4 vCPUs (AMD EPYC).", "r²SCAN relaxation, 126 runs (164 atoms): 92 to 1,962 s each on 16 vCPUs (AMD EPYC, Intel Xeon).", "HSE06 single point, 4 runs (164 atoms): 405 to 858 s each on 16 vCPUs (AMD EPYC, Intel Xeon)."]}